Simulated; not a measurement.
{"series": "SiBr3CH3* → SiBr3* + CH3*, on the clean faces of conductors", "what_changes": "the face", "about": "These values are gathered from the members' own records, and the series may have further members that aren't given here. A pair of members is compared in the methods that have both. The methods disagree on it if two put it in opposite orders, each by more than any stated margin, and it's otherwise too close to tell if one is within that margin. Signs are counted likewise. A percentage is null where the mean size is within the margin. Agreement between methods doesn't show that they're right.", "quantities": [{"quantity": "the reaction's energy, in eV", "methods_and_checks": ["Plane-wave PAW DFT. rev-vdW-DF2 made the structures and vibrations, from starts that learned potentials proposed, and r²SCAN+rVV10, optB88-vdW and RPBE are single points on those structures. optB88-vdW is close kin to rev-vdW-DF2, so their agreement shows little, and RPBE has no dispersion, so it binds large fragments too weakly. A star marks what is adsorbed. Each fragment is alone in its cell on a clean face, where a film that grows is crowded and rough. Energies are electronic, with no zero-point energy unless they say so. Against 9 binding energies of H, O and small molecules on Ru, Rh and Ir, derived from measurements, the mean absolute error was 0.33 eV (29% of the mean size) in rev-vdW-DF2, 0.49 (43%) in r²SCAN+rVV10, 0.33 (29%) in optB88-vdW and 0.29 (25%) in RPBE. In rev-vdW-DF2, all of them were too strong. RPBE's error is mostly that of NH₃ and two alkanes, which it binds too weakly or not at all. In rev-vdW-DF2, 7 differences between them of over 0.2 eV (0.61 on average) were 25% off, and 100% had the right sign. So rev-vdW-DF2 missed our pass mark (0.2 eV and 25%, with differences under 50% off and 85% right in sign). Trends between faces are barely tested. No measured case had a halogen, a precursor or a large ligand, or was on Mo or a compound."], "members": [{"member": "C49-TiSi₂(021)", "note": "SiBr3CH3* is taken as it lands from the gas, with no full bond from its Si to the slab. A form with one may be much lower, and may be the one in which it lands on another face.", "rev-vdW-DF2": -0.79, "r²SCAN+rVV10": -0.91, "optB88-vdW": -0.71, "RPBE": -0.2}, {"member": "C54-TiSi₂(111)", "note": "SiBr3CH3* is taken as it lands from the gas, with no full bond from its Si to the slab. A form with one may be much lower, and may be the one in which it lands on another face.", "rev-vdW-DF2": -0.37, "r²SCAN+rVV10": -0.27, "optB88-vdW": -0.24, "RPBE": 0.12}, {"member": "C54-TiSi₂(131)", "note": "SiBr3CH3* is taken as it lands from the gas, with no full bond from its Si to the slab. A form with one may be much lower, and may be the one in which it lands on another face.", "rev-vdW-DF2": -1.19, "r²SCAN+rVV10": -1.11, "optB88-vdW": -1.12, "RPBE": -0.8}, {"member": "HfSi(210)", "note": "SiBr3CH3* is taken as it lands from the gas, with no full bond from its Si to the slab. A form with one may be much lower, and may be the one in which it lands on another face.", "rev-vdW-DF2": -0.89, "r²SCAN+rVV10": -0.78, "optB88-vdW": -0.81, "RPBE": -0.32}, {"member": "Mo(110)", "note": "SiBr3CH3* is taken as it lands from the gas, with no full bond from its Si to the slab. A form with one may be much lower, and may be the one in which it lands on another face.", "rev-vdW-DF2": -0.92, "r²SCAN+rVV10": -0.85, "optB88-vdW": -0.85, "RPBE": -0.39}, {"member": "Mo₃Si(110)", "note": "SiBr3CH3* is taken as it lands from the gas, with no full bond from its Si to the slab. A form with one may be much lower, and may be the one in which it lands on another face. ", "rev-vdW-DF2": -0.94, "r²SCAN+rVV10": -0.78, "optB88-vdW": -0.89, "RPBE": -0.72}, {"member": "Mo₅Si₃(110)", "note": "SiBr3CH3* is taken as it lands from the gas, with no full bond from its Si to the slab. A form with one may be much lower, and may be the one in which it lands on another face. ", "rev-vdW-DF2": -0.84, "r²SCAN+rVV10": -0.6, "RPBE": 0.32}, {"member": "NbSi₂(10-12)", "note": "SiBr3CH3* is taken as it lands from the gas, with no full bond from its Si to the slab. A form with one may be much lower, and may be the one in which it lands on another face.", "rev-vdW-DF2": -0.83, "r²SCAN+rVV10": -0.78, "optB88-vdW": -0.72, "RPBE": -0.36}, {"member": "TaSi₂(10-12)", "note": "SiBr3CH3* is taken as it lands from the gas, with no full bond from its Si to the slab. A form with one may be much lower, and may be the one in which it lands on another face.", "rev-vdW-DF2": -0.66, "r²SCAN+rVV10": -0.65, "optB88-vdW": -0.5, "RPBE": -0.11}, {"member": "TiSi(210)", "note": "SiBr3CH3* is taken as it lands from the gas, with no full bond from its Si to the slab. A form with one may be much lower, and may be the one in which it lands on another face.", "rev-vdW-DF2": -0.83, "r²SCAN+rVV10": -0.66, "optB88-vdW": -0.71, "RPBE": -0.27}, {"member": "W(110)", "note": "SiBr3CH3* is taken as it lands from the gas, with no full bond from its Si to the slab. A form with one may be much lower, and may be the one in which it lands on another face.", "rev-vdW-DF2": -1.71, "r²SCAN+rVV10": -1.89, "optB88-vdW": -1.58, "RPBE": -1.55}, {"member": "ZrSi₂(021)", "note": "SiBr3CH3* is taken as it lands from the gas, with no full bond from its Si to the slab. A form with one may be much lower, and may be the one in which it lands on another face.", "rev-vdW-DF2": -1.18, "r²SCAN+rVV10": -1.32, "optB88-vdW": -1.1, "RPBE": -0.73}, {"member": "hexagonal MoSi₂(10-11)", "note": "SiBr3CH3* is taken as it lands from the gas, with no full bond from its Si to the slab. A form with one may be much lower, and may be the one in which it lands on another face. SiBr3* moves an atom of the slab by 1.1 Å, so it doesn't simply lie on the face as that was cut.", "rev-vdW-DF2": -0.4, "r²SCAN+rVV10": -0.52, "optB88-vdW": -0.32, "RPBE": 0.18}, {"member": "tetragonal MoSi₂(110)", "rev-vdW-DF2": 0.46, "r²SCAN+rVV10": 0.54, "optB88-vdW": 0.54, "RPBE": 0.49}, {"member": "tetragonal MoSi₂(112)", "note": "SiBr3CH3* is taken as it lands from the gas, with no full bond from its Si to the slab. A form with one may be much lower, and may be the one in which it lands on another face.", "rev-vdW-DF2": -1.17, "r²SCAN+rVV10": -1.28, "optB88-vdW": -1.18, "RPBE": -1.06}, {"member": "tetragonal WSi₂(112)", "note": "SiBr3CH3* is taken as it lands from the gas, with no full bond from its Si to the slab. A form with one may be much lower, and may be the one in which it lands on another face.", "rev-vdW-DF2": -1.28, "r²SCAN+rVV10": -1.41, "optB88-vdW": -1.27, "RPBE": -1.19}]}, {"quantity": "the barrier, as the rise from the reactants to the highest of them, the top and the products, in eV"}]}